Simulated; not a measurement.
{"formula": "Ba2UNpS6", "space_group": "P2_1/c", "property": "magnetic ordering temperature, exchange couplings and magnons", "method": {"name": "r²SCAN+rVV10 fit to collinear orders' energies, with a classical Monte Carlo", "program": "The DFT code and UppASD 6.0.2", "known_error": "Our tests had too few crystals with such spins to give its error."}, "notes": ["Because of the f moments of Np and U, none of the figures below is given as a value.", "The Curie–Weiss temperature is much rougher than an ordering temperature, and can have the wrong sign where couplings compete.", "The remaining notes are on the crystal's structure and ground state.", "A partly filled 5f shell has several states in r²SCAN, and a calculation can end in one that is up to 0.1 eV per atom above the lowest, with another gap and another ranking of the magnetic orders.", "The ground state's moments on uranium and neptunium are the spins alone, without the orbital moments that spin–orbit coupling brings. The real moments on uranium and neptunium, and their order, may be quite different, or they may vanish.", "r²SCAN puts the filled 5f levels of uranium and neptunium too high and the empty ones too low, so the real gap may be much wider than r²SCAN's.", "The ground state's two gaps alone don't show whether spin–orbit coupling has inverted the bands.", "With spin–orbit coupling a gap in r²SCAN+rVV10 is usually too narrow, unless the bands are inverted, so it needn't be nearer the real one than the gap without.", "r²SCAN+rVV10 can choose the wrong magnetic order, or give one to a crystal that really has none."], "values": {"curie_temperature_K": null}, "structure": {"cell": {"a": 7.192, "b": 7.489, "c": 12.602, "beta": 124.76}, "sites": [["Ba", "4e", 0.2337, 0.0639, 0.7507], ["U", "2a", 0, 0, 0], ["Np", "2d", 0.5, 0, 0.5], ["S", "4e", 0.1457, 0.2071, 0.4525], ["S", "4e", 0.2502, 0.6953, 0.455], ["S", "4e", 0.3333, 0.0217, 0.2442]], "relaxed_in": "r²SCAN+rVV10", "starting_structure": "a calculated one from the Alexandria database"}, "ground_state": {"method": "r²SCAN+rVV10", "program": "dft", "energy_above_hull_meV_per_atom": 0, "magnetic_order": "ferromagnetic"}, "notes_on_the_results": {"notes": ["The couplings are from the energies of collinear orders, with the relaxed crystal held. 13 runs were made, in cells of up to 40 atoms, of which 2 are left out, for moments that changed their sizes or directions. The k-meshes have 16 to 36 points.", "They are fitted to E = −Σ J e·e over pairs of unit vectors, so a positive J favours parallel spins. There are 7 couplings, out to 7.3 Å, which take in those of longer bonds. The fit has no separate term for 2 bonds within that reach, the shortest at 7.33 Å, so their couplings are either missing or taken in by others. The fit misses the energies by 0.03 meV per spin, where those energies span 38 meV per spin. The spins are U 1.4 and Np 3.6 μB, as their shares of the net moment when all are parallel. Spin–orbit coupling is left out, and the functional describes the f moments of Np and U badly, so what follows may be far from the truth.", "The chief couplings in meV, each with the first atom's number of such neighbours: U–Np +12.6 (2 at 5.18 Å), +12.7 (2 at 5.19 Å), +12.0 (2 at 5.19 Å); U–U −6.2 (2 at 7.19 Å), −2.9 (4 at 7.33 Å); Np–Np +0.6 (2 at 7.19 Å), −2.7 (4 at 7.33 Å).", "All of one atom's couplings add up to: U +50.7, Np +65.0 meV.", "In the model this order is stable against every small turn, so no spiral, canting or other order lies lower.", "In a classical Monte Carlo (UppASD) it orders at 136 K, against 225 K in mean field. The Curie–Weiss temperature is +155 K for these classical spins.", "Magnons, by UppASD's linear spin-wave theory without anisotropy: their band is 146 meV wide, and the stiffness D of ħω = Dq² is 106 meV Å², the geometric mean of three principal values that run from 27 to 210. That is an exchange stiffness A of 0.76 pJ/m.", "With the same couplings, quantum spins that all had one S would have mean-field and Curie–Weiss temperatures (S + 1)/S times as large as these classical ones. But the model's moments differ in size, and if the real spins do too, no such factor holds."]}, "run_times": {"this_property": ["r²SCAN+rVV10 single point, 13 runs (spin-polarised): from 6.3 min (20 atoms, 36 k-points) to 81 min (40 atoms, 16 k-points) on 16 vCPUs (Intel Xeon), summing to 6.6 h.", "UppASD, classical Heisenberg Monte Carlo temperature scan with the model's ground state and spin waves (4 spins and 24 couplings per cell, supercells of some thousands of spins): 19 s on 16 vCPUs (AMD EPYC).", "Together these used 105 vCPU-hours."]}}